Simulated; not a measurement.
{"fragment": "SiH3SiHSiH3", "formula": "Si3H7", "covered_by": "Si*, 18 in the cell, or 15.6 a nm²", "face": "NiSi₂(111)", "about": "Part of a network of reactions for the thermal atomic layer deposition of NiSi2 on itself. The slab was cut from the crystal at rev-vdW-DF2's lattice (a = 5.437 Å), and is 10.9 Å thick, with its lowest 50% of atoms held and Si outermost. In rev-vdW-DF2 it had the lowest surface energy of 18 endings of 9 low-index faces that aren't polar, each in its smallest cell, at chemical potentials midway between those of the film's equilibria with its two neighbouring solids. In rev-vdW-DF2's tests of this slab with Cl, CO and an adatom, a finer k-mesh than the energies' moved an energy of adsorption by up to 0.02 eV (2.5%), a wider cell (where the site was the same) by 0.009 eV (1.1%), and more held layers by 0.01 eV (1.2%), where the percentages are of those energies' mean size.", "method": "Plane-wave PAW DFT in our DFT code. rev-vdW-DF2 made the structures and vibrations, from starts that learned potentials proposed, and r²SCAN+rVV10, optB88-vdW and RPBE are single points on those structures. optB88-vdW is close kin to rev-vdW-DF2, so their agreement shows little. RPBE has no dispersion, so it binds large fragments too weakly, to the slab and to each other. A star marks what is adsorbed. Energies are electronic, with no zero-point energy unless they say so. PET-MAD ran with D3 dispersion. The slab is Ni36Si72, with its lowest 54 atoms held, in a cell of 1.15 nm² by 32.5 Å, with a dipole correction. Its k-mesh is 2×2 shifted for structures and 3×3 shifted for energies, which are extrapolated from a Gaussian smearing of 0.2 eV. Each energy had a search for lower electronic states. rev-vdW-DF2's also tested for a magnet, and the other methods have spin only where it found one. In a bond or a structure the slab's atoms are marked (s) and the layer's (l), and z is from the slab's highest atom under the layer alone. Atoms count as bonded within 1.22 times the sum of their covalent radii plus 0.1 Å, and hollows of different stacking aren't told apart. Wavenumbers are with the slab held still, so by the reduced mass the stretch of a bond to one of its atoms is too low, by up to about half where that atom is much the lighter. The layer is held still too, so the stretch of a heavy atom's bond to one of its light atoms can be several times too low. The layer serves as the surface. Its atoms stay near their places in the lowest arrangement found in which all touch the slab, and none of the slab's moves by over about 1.8 Å. Each energy is taken against that layer alone. Whatever the equation names is added to the whole layer. Whether such a layer would form, or last at a process's temperature, isn't tested here.", "the_layer_alone_in_rev-vdW-DF2": {"copies_by_their_bonds": {"Si to 1 Ni and 3 Si": 9, "Si to 1 Si": 9}, "contacts_of_bonding_length_between_copies": {"Si–Si": 27}}, "known_errors": ["Against 9 binding energies of H, O and small molecules on Ru, Rh and Ir, derived from measurements, the mean absolute error was 0.33 eV (29% of the mean size) in rev-vdW-DF2, 0.49 (43%) in r²SCAN+rVV10, 0.33 (29%) in optB88-vdW and 0.29 (25%) in RPBE. In rev-vdW-DF2, all of them were too strong. RPBE's error is mostly that of NH₃ and two alkanes, which it binds too weakly or not at all. In rev-vdW-DF2, 7 differences between them of over 0.2 eV (0.61 on average) were 25% off, and 100% had the right sign. So rev-vdW-DF2 missed our pass mark (0.2 eV and 25%, with differences under 50% off and 85% right in sign). Trends between faces are barely tested. No measured case had a halogen, a precursor or a large ligand, or was on Mo or a compound.", "That check is of clean faces. Among spectators only two values were checked, water's binding among O on Ru and CO's barrier to burning among O on Rh (with 0.44 of a layer, against the measured 0.5), and the mean absolute error was 0.18 eV (20% of the mean size) in rev-vdW-DF2, 0.33 (37%) in r²SCAN+rVV10, 0.18 (21%) in optB88-vdW and 0.27 (30%) in RPBE. These are too few for a pass.", "A lower arrangement may exist. A fragment that is no step's reactant has seldom had such a start.", "Of 161 random states and tops on covered faces, a search twice as long from another seed found one lower by over 0.1 eV for 29 (18%), by 1.12 eV at most, and only a higher one for 25. It found one for 1 of the 2 that had none.", "In 14 random cases with no spin in the narrower cells, VASP's r²SCAN+rVV10 gave the saddles' heights over their two ends within 0.008 eV of this program's on average (1.0% of their mean size), and 0.04 eV at worst."], "search": "The learned potential PET-MAD relaxed 112 starts, and then 64 changes to the lowest. Another learned potential relaxed the lowest again, with more starts. DFT relaxed 2 of the proposed structures.", "reaction": "3 SiH4(g) → SiH3SiHSiH3* + 2.5 H2(g)", "its_energy_eV": {"covered": {"rev-vdW-DF2": -1.18, "r²SCAN+rVV10": -1.25, "optB88-vdW": -1.41, "RPBE": -0.44, "range": "0.97 eV, 91% of their mean size (0.23 eV without RPBE)", "signs": "agree"}, "clean": {"rev-vdW-DF2": -0.85, "r²SCAN+rVV10": -0.9, "optB88-vdW": -0.89, "RPBE": -0.02}}, "rise_from_the_clean_face_eV": {"rev-vdW-DF2": -0.33, "r²SCAN+rVV10": -0.35, "optB88-vdW": -0.53, "RPBE": -0.42, "range": "0.20 eV, 49% of their mean size (0.20 eV without RPBE)", "signs": "agree"}, "in_rev-vdW-DF2": {"bonded": "Si to 1 Si", "bonded_on_the_clean_face": "Si to 1 Si", "bonds_to_the_slab_Å": {"Si5–Si(l)": [2.35]}, "own_bonds_Å": {"Si1–H2": 1.5, "Si1–H3": 1.5, "Si1–H4": 1.49, "Si1–Si5": 2.35, "Si5–H6": 1.5, "Si5–Si7": 2.35, "Si7–H8": 1.5, "Si7–H9": 1.49, "Si7–H10": 1.5}, "bader_charge_e": 0.1, "bader_charges_e": {"Si1": 1.98, "Si5": 0.65, "Si7": 1.98}, "work_function_eV": {"the_layer_alone": 4.77, "with_it": 4.33}, "wavenumbers_cm-1": "23 31 48 77 85 111 142 150 257 383 411 431 488 488 539 630 669 821 848 894 901 908 911 2106 2130 2133 2146 2147 2149 2153", "structure_Å": "Si1 0.00 0.00 6.10; H2 0.00 1.40 5.57; H3 1.19 -0.73 5.55; H4 0.10 0.03 7.59; Si5 -1.94 -1.13 5.41; H6 -3.17 -0.42 5.91; Si7 -1.94 -3.37 6.10; H8 -0.71 -4.03 5.55; H9 -1.91 -3.47 7.59; H10 -3.15 -4.07 5.58; Si(l) -1.98 -1.10 3.07"}, "doubts": ["Some of these results are doubtful; see the notes after them."], "notes_on_the_results": {"doubts": ["SiH3SiHSiH3* moves an atom of the slab or the layer by 1.4 Å, so it doesn't simply lie on the face as that was cut."]}, "run_times": ["a search for a fragment's layers with the learned potential PET-MAD (129 atoms): 3,088 s on 16 vCPUs (AMD EPYC).", "anneals by molecular dynamics, and relaxations with a learned potential, and not DFT (126 atoms): 99 s on one shared H100.", "relaxations with a learned potential, and not DFT, 2 runs (126 to 136 atoms): 1 to 17 s each on one shared H100.", "rev-vdW-DF2 relaxation of a slab in our DFT code, 4 runs (126 to 136 atoms): 78 to 638 s each on 16 vCPUs (AMD EPYC, Intel Xeon).", "rev-vdW-DF2 single point on a slab in our DFT code, with a search for lower electronic states, 4 runs (126 to 136 atoms): 61 to 1,362 s each on 16 vCPUs (AMD EPYC, Intel Xeon).", "a search for a fragment's poses with the learned potential PET-MAD (136 atoms): 1,003 s on 16 vCPUs (Intel Xeon).", "r²SCAN+rVV10 single point on a slab in our DFT code, with a search for lower electronic states, 2 runs (126 to 136 atoms): 196 to 257 s each on 16 vCPUs (AMD EPYC).", "optB88-vdW single point on a slab in our DFT code, with a search for lower electronic states, 2 runs (126 to 136 atoms): 98 to 178 s each on 16 vCPUs (Intel Xeon).", "RPBE single point on a slab in our DFT code, with a search for lower electronic states, 2 runs (126 to 136 atoms): 45 to 58 s each on 16 vCPUs (AMD EPYC).", "rev-vdW-DF2 force constants of an adsorbate by finite differences in our DFT code, 2 runs (136 atoms): 523 to 579 s each on 16 vCPUs (AMD EPYC)."]}